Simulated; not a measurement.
{"material": "TiAl(101) on Ta-ended Ta₂AlC(0001) (211 MAX structure)", "family": "metal films on ceramics with which they would react", "design": {"metal": "TiAl(101)", "substrate": "Ta2AlC(0001):Ta"}, "interface": "TiAl(101) on Ta-ended Ta₂AlC(0001) (211 MAX structure)", "metal_structure": "L1₀", "model": "A clean film on a clean face, at 0 K. It is strained to a common cell with at least six of its atoms to a layer, and never to a smaller one or a multiple of that, even where the two lattices match, so it usually meets the face at many different sites. The work of adhesion is the work to part them, or twice the metal's surface energy if that is less. The contact angle follows from it by the Young–Dupré equation.", "method": "r²SCAN+rVV10 with PAW at 450 eV, in the DFT code. The learned potential PET-MAD searched for the face's reconstruction and the film's placing, and DFT relaxed the lowest that it found, with the ceramic's lower half held and the film's outer layers rigid. There is no dipole correction. Each material's crystal and surface energy, and an insulator's band edges, were calculated once beforehand, and aren't among this design's timed runs.", "check_against_measurements": {"summary": "This method failed its check. On 45 pairs that would react, changes in the work of adhesion were 1.3 J/m² from those of liquid drops, mostly read at second hand, where 0.45 was allowed and predicting none gives 0.94. Under half of the large changes had the right sign. The drops' works were divided by 0.78, for temperature. A real drop lies on the products of its reaction, while this film lies on the unreacted crystal. The angle was not scored, and the height and any barrier are unchecked.", "properties": {}}, "warnings": ["This face's ending names its highest atoms, or an ionic crystal's highest cation, which needn't make up its whole outer plane.", "The film is perfectly ordered, and none of its elements is let gather at a face. Its contact angle is only formal."], "work_of_adhesion_J_per_m2": 4.09, "work_to_part_J_per_m2": 4.63, "work_to_part_before_sides_relax_J_per_m2": 4.89, "work_to_part_by_PET_MAD_J_per_m2": 4.08, "given_back_as_sides_relax_J_per_m2": {"film": 0.18, "ceramic": 0.08}, "contact_angle_degrees": 0, "metal_surface_energy_J_per_m2": 2.05, "ceramic_surface_energy_mean_of_both_faces_J_per_m2": 2.78, "first_layer_above_highest_ceramic_atom_angstrom": 2.38, "first_layer_to_nearest_ceramic_atom": {"Al–Al": {"least_angstrom": 7.2, "mean_angstrom": 7.33, "film_atoms": 6, "film_atoms_near_the_least": 6, "near_means_within_angstrom": 0.35}, "Al–Ta": {"least_angstrom": 2.66, "mean_angstrom": 2.71, "film_atoms": 6, "film_atoms_near_the_least": 6, "near_means_within_angstrom": 0.35}, "Al–C": {"least_angstrom": 3.64, "mean_angstrom": 3.94, "film_atoms": 6, "film_atoms_near_the_least": 3, "near_means_within_angstrom": 0.35}, "Ti–Al": {"least_angstrom": 7.23, "mean_angstrom": 7.3, "film_atoms": 6, "film_atoms_near_the_least": 6, "near_means_within_angstrom": 0.35}, "Ti–Ta": {"least_angstrom": 2.75, "mean_angstrom": 2.83, "film_atoms": 6, "film_atoms_near_the_least": 6, "near_means_within_angstrom": 0.35}, "Ti–C": {"least_angstrom": 3.74, "mean_angstrom": 3.82, "film_atoms": 6, "film_atoms_near_the_least": 6, "near_means_within_angstrom": 0.35}}, "in_the_top_angstrom_of_a_cell_of_the_bare_face": "1 Ta", "area_angstrom2": 81.6, "film_principal_strains": [0.0368, -0.0529], "angle_as_laid_between_film_shortest_in_plane_bond_and_face_shortest_repeat_degrees": 30.0, "k_mesh": [5, 2, 1], "crystals": ["Ta₂AlC is indexed in P63/mmc, with a = 3.069 Å, c = 13.909 Å, as DFT relaxed it. It started from the Materials Project's entry mp-1025441, which PET-MAD relaxed first.", "TiAl is indexed in P4/mmm, with a = 2.806 Å, c = 4.057 Å, as DFT relaxed it. It started from the Materials Project's entry mp-1953, which PET-MAD relaxed first."], "structure_relaxed_by_PET_MAD": {"cell_angstrom": [[-0.0, 5.315, 0.0], [-15.343, 0.0, 0.0], [0.0, 0.0, 32.25]], "elements": ["Al", "Al", "Al", "Al", "Al", "Al", "Al", "Al", "Al", "Al", "Ta", "Ta", "Ta", "Ta", "Ta", "Ta", "Ta", "Ta", "Ta", "Ta", "C", "C", "C", "C", "C", "C", "C", "C", "C", "C", "Ta", "Ta", "Ta", "Ta", "Ta", "Ta", "Ta", "Ta", "Ta", "Ta", "Al", "Al", "Al", "Al", "Al", "Al", "Al", "Al", "Al", "Al", "Ta", "Ta", "Ta", "Ta", "Ta", "Ta", "Ta", "Ta", "Ta", "Ta", "C", "C", "C", "C", "C", "C", "C", "C", "C", "C", "Ta", "Ta", "Ta", "Ta", "Ta", "Ta", "Ta", "Ta", "Ta", "Ta", "Ti", "Ti", "Ti", "Ti", "Ti", "Ti", "Al", "Al", "Al", "Al", "Al", "Al", "Ti", "Ti", "Ti", "Ti", "Ti", "Ti", "Al", "Al", "Al", "Al", "Al", "Al", "Ti", "Ti", "Ti", "Ti", "Ti", "Ti", "Al", "Al", "Al", "Al", "Al", "Al", "Ti", "Ti", "Ti", "Ti", "Ti", "Ti", "Al", "Al", "Al", "Al", "Al", "Al"], "positions_angstrom": [[-12.277, 1.773, 5.5], [-13.812, 4.431, 5.5], [-9.209, 1.773, 5.5], [-10.743, 4.431, 5.5], [-6.14, 1.773, 5.5], [-7.674, 4.431, 5.5], [-3.071, 1.773, 5.5], [-4.606, 4.431, 5.5], [-0.003, 1.773, 5.5], [-1.537, 4.431, 5.5], [-10.746, 0.889, 7.719], [-12.28, 3.547, 7.719], [-7.677, 0.889, 7.719], [-9.212, 3.547, 7.719], [-4.609, 0.889, 7.719], [-6.143, 3.547, 7.719], [-1.54, 0.889, 7.719], [-3.074, 3.547, 7.719], [-13.815, 0.889, 7.719], [-0.006, 3.547, 7.719], [-12.278, 0.002, 8.976], [-13.812, 2.659, 8.976], [-9.209, 0.002, 8.976], [-10.743, 2.659, 8.976], [-6.14, 0.002, 8.976], [-7.675, 2.659, 8.976], [-3.072, 0.002, 8.976], [-4.606, 2.659, 8.976], [-0.003, 0.002, 8.976], [-1.537, 2.659, 8.976], [-12.275, 1.772, 10.237], [-13.809, 4.429, 10.237], [-9.206, 1.772, 10.237], [-10.74, 4.429, 10.237], [-6.137, 1.772, 10.237], [-7.672, 4.429, 10.237], [-3.069, 1.772, 10.237], [-4.603, 4.429, 10.237], [-0.0, 1.772, 10.237], [-1.534, 4.429, 10.237], [-10.748, 0.894, 12.462], [-12.306, 3.546, 12.473], [-7.642, 0.881, 12.481], [-9.189, 3.545, 12.471], [-4.594, 0.882, 12.504], [-6.118, 3.54, 12.492], [-1.554, 0.882, 12.506], [-3.074, 3.536, 12.508], [-13.852, 0.879, 12.483], [-0.03, 3.539, 12.494], [-12.303, 1.765, 14.684], [-13.827, 4.429, 14.729], [-9.189, 1.766, 14.683], [-10.743, 4.446, 14.668], [-6.131, 1.778, 14.752], [-7.665, 4.429, 14.723], [-3.073, 1.775, 14.794], [-4.597, 4.428, 14.774], [-15.353, 1.779, 14.756], [-1.547, 4.425, 14.776], [-12.293, 5.318, 15.965], [-13.796, 2.638, 15.995], [-9.192, 5.313, 15.964], [-10.742, 2.647, 15.89], [-6.155, 5.319, 16.014], [-7.694, 2.642, 15.989], [-3.072, 5.297, 16.059], [-4.607, 2.666, 16.059], [-15.329, 5.313, 16.02], [-1.534, 2.671, 16.06], [-10.742, 0.869, 17.165], [-12.207, 3.538, 17.173], [-7.678, 0.9, 17.298], [-9.281, 3.54, 17.19], [-4.638, 0.877, 17.288], [-6.191, 3.533, 17.271], [-1.502, 0.878, 17.269], [-3.074, 3.551, 17.368], [-13.806, 0.896, 17.317], [-15.294, 3.531, 17.293], [-15.891, 2.092, 19.732], [-10.786, 2.148, 19.646], [-20.972, 2.09, 19.72], [-15.939, 4.781, 19.739], [-10.781, 4.735, 19.612], [-20.923, 4.778, 19.741], [-13.389, 3.417, 19.639], [-8.05, 3.407, 19.632], [-18.424, 3.416, 20.042], [-13.308, 0.756, 19.974], [-8.196, 0.744, 19.957], [-18.394, 0.77, 19.627], [-12.302, 2.106, 22.108], [-7.187, 2.102, 22.122], [-17.416, 2.09, 22.139], [-12.301, 4.749, 22.105], [-7.18, 4.748, 22.124], [-17.421, 4.765, 22.141], [-14.867, 3.43, 22.073], [-9.742, 3.432, 22.042], [-20.002, 3.427, 22.139], [-14.884, 0.771, 22.125], [-9.774, 0.773, 22.081], [-19.975, 0.773, 22.084], [-13.92, 2.101, 24.442], [-8.805, 2.101, 24.442], [-19.034, 2.101, 24.442], [-13.92, 4.759, 24.442], [-8.805, 4.759, 24.442], [-19.034, 4.759, 24.442], [-16.477, 3.43, 24.442], [-11.362, 3.43, 24.442], [-21.591, 3.43, 24.442], [-16.477, 0.772, 24.442], [-11.362, 0.772, 24.442], [-21.591, 0.772, 24.442], [-15.575, 2.101, 26.75], [-10.46, 2.101, 26.75], [-20.689, 2.101, 26.75], [-15.575, 4.759, 26.75], [-10.46, 4.759, 26.75], [-20.689, 4.759, 26.75], [-13.018, 3.43, 26.75], [-7.903, 3.43, 26.75], [-18.132, 3.43, 26.75], [-13.018, 0.772, 26.75], [-7.903, 0.772, 26.75], [-18.132, 0.772, 26.75]]}, "structure_relaxed_by_DFT": {"cell_angstrom": [[-0.0, 5.315, 0.0], [-15.343, 0.0, 0.0], [0.0, 0.0, 32.25]], "elements": ["Al", "Al", "Al", "Al", "Al", "Al", "Al", "Al", "Al", "Al", "Ta", "Ta", "Ta", "Ta", "Ta", "Ta", "Ta", "Ta", "Ta", "Ta", "C", "C", "C", "C", "C", "C", "C", "C", "C", "C", "Ta", "Ta", "Ta", "Ta", "Ta", "Ta", "Ta", "Ta", "Ta", "Ta", "Al", "Al", "Al", "Al", "Al", "Al", "Al", "Al", "Al", "Al", "Ta", "Ta", "Ta", "Ta", "Ta", "Ta", "Ta", "Ta", "Ta", "Ta", "C", "C", "C", "C", "C", "C", "C", "C", "C", "C", "Ta", "Ta", "Ta", "Ta", "Ta", "Ta", "Ta", "Ta", "Ta", "Ta", "Ti", "Ti", "Ti", "Ti", "Ti", "Ti", "Al", "Al", "Al", "Al", "Al", "Al", "Ti", "Ti", "Ti", "Ti", "Ti", "Ti", "Al", "Al", "Al", "Al", "Al", "Al", "Ti", "Ti", "Ti", "Ti", "Ti", "Ti", "Al", "Al", "Al", "Al", "Al", "Al", "Ti", "Ti", "Ti", "Ti", "Ti", "Ti", "Al", "Al", "Al", "Al", "Al", "Al"], "positions_angstrom": [[-12.277, 1.773, 5.5], [-13.812, 4.431, 5.5], [-9.209, 1.773, 5.5], [-10.743, 4.431, 5.5], [-6.14, 1.773, 5.5], [-7.674, 4.431, 5.5], [-3.071, 1.773, 5.5], [-4.606, 4.431, 5.5], [-0.003, 1.773, 5.5], [-1.537, 4.431, 5.5], [-10.746, 0.889, 7.719], [-12.28, 3.547, 7.719], [-7.677, 0.889, 7.719], [-9.212, 3.547, 7.719], [-4.609, 0.889, 7.719], [-6.143, 3.547, 7.719], [-1.54, 0.889, 7.719], [-3.074, 3.547, 7.719], [-13.815, 0.889, 7.719], [-0.006, 3.547, 7.719], [-12.278, 0.002, 8.976], [-13.812, 2.659, 8.976], [-9.209, 0.002, 8.976], [-10.743, 2.659, 8.976], [-6.14, 0.002, 8.976], [-7.675, 2.659, 8.976], [-3.072, 0.002, 8.976], [-4.606, 2.659, 8.976], [-0.003, 0.002, 8.976], [-1.537, 2.659, 8.976], [-12.275, 1.772, 10.237], [-13.809, 4.429, 10.237], [-9.206, 1.772, 10.237], [-10.74, 4.429, 10.237], [-6.137, 1.772, 10.237], [-7.672, 4.429, 10.237], [-3.069, 1.772, 10.237], [-4.603, 4.429, 10.237], [0.0, 1.772, 10.237], [-1.534, 4.429, 10.237], [-10.742, 0.892, 12.437], [-12.289, 3.543, 12.441], [-7.654, 0.883, 12.447], [-9.193, 3.543, 12.441], [-4.595, 0.882, 12.466], [-6.127, 3.54, 12.458], [-1.537, 0.879, 12.467], [-3.067, 3.54, 12.465], [-13.826, 0.885, 12.447], [-0.006, 3.542, 12.459], [-12.287, 1.766, 14.649], [-13.814, 4.432, 14.677], [-9.191, 1.767, 14.651], [-10.738, 4.44, 14.635], [-6.134, 1.773, 14.696], [-7.665, 4.431, 14.675], [-3.066, 1.777, 14.714], [-4.595, 4.426, 14.709], [-15.34, 1.775, 14.697], [-1.536, 4.424, 14.712], [-12.29, 5.321, 15.919], [-13.788, 2.643, 15.937], [-9.19, 5.315, 15.923], [-10.735, 2.651, 15.851], [-6.148, 5.318, 15.946], [-7.691, 2.647, 15.933], [-3.068, 5.298, 15.971], [-4.6, 2.663, 15.976], [-15.328, 5.313, 15.942], [-1.533, 2.667, 15.984], [-10.742, 0.877, 17.122], [-12.208, 3.543, 17.122], [-7.665, 0.898, 17.231], [-9.268, 3.541, 17.143], [-4.623, 0.875, 17.2], [-6.177, 3.531, 17.191], [-1.504, 0.873, 17.185], [-3.073, 3.547, 17.285], [-13.824, 0.893, 17.24], [-15.29, 3.534, 17.211], [-15.879, 2.088, 19.632], [-10.755, 2.165, 19.558], [-20.964, 2.104, 19.631], [-15.946, 4.791, 19.644], [-10.763, 4.737, 19.537], [-20.904, 4.786, 19.645], [-13.391, 3.426, 19.558], [-8.03, 3.428, 19.557], [-18.414, 3.425, 19.939], [-13.269, 0.764, 19.857], [-8.185, 0.761, 19.864], [-18.386, 0.785, 19.524], [-12.305, 2.103, 22.019], [-7.19, 2.1, 22.038], [-17.418, 2.093, 22.047], [-12.309, 4.751, 22.016], [-7.184, 4.751, 22.033], [-17.425, 4.764, 22.053], [-14.867, 3.428, 21.972], [-9.733, 3.431, 21.956], [-20.0, 3.428, 22.032], [-14.874, 0.771, 22.016], [-9.775, 0.771, 21.976], [-19.969, 0.773, 21.989], [-13.93, 2.098, 24.332], [-8.816, 2.098, 24.332], [-19.045, 2.098, 24.332], [-13.93, 4.756, 24.332], [-8.816, 4.756, 24.332], [-19.045, 4.756, 24.332], [-16.487, 3.427, 24.332], [-11.373, 3.427, 24.332], [-21.602, 3.427, 24.332], [-16.487, 0.769, 24.332], [-11.373, 0.769, 24.332], [-21.602, 0.769, 24.332], [-15.585, 2.098, 26.64], [-10.471, 2.098, 26.64], [-20.7, 2.098, 26.64], [-15.585, 4.756, 26.64], [-10.471, 4.756, 26.64], [-20.7, 4.756, 26.64], [-13.028, 3.427, 26.64], [-7.914, 3.427, 26.64], [-18.142, 3.427, 26.64], [-13.028, 0.769, 26.64], [-7.914, 0.769, 26.64], [-18.142, 0.769, 26.64]]}, "work_of_adhesion_is_capped": "The calculated work to part is larger than the metal's own work of cohesion, so the work of adhesion is the latter. The work to part is the interface's, and a margin of under about 0.1 J/m² doesn't settle which would break first.", "notes_on_the_results": {"warnings": ["By PET-MAD's energies of known phases, these two would react, by 0.03 eV an atom. This is their contact before any new phase has grown."]}, "run_times": ["search of a film's placings with PET-MAD (128 atoms): 100 s on 16 vCPUs (AMD EPYC).", "r²SCAN+rVV10 relaxation of a slab, 5 runs (48 to 128 atoms): 50 to 333 s each on 16 vCPUs (Intel Xeon)."]}